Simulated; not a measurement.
{"formula": "FeAsP", "space_group": "Pmn2_1", "property": "band gap under pressure", "method": {"name": "r²SCAN, from cells of slightly less and more volume with the shape and atoms relaxed, at 0 K", "program": "dft", "known_error": "In our tests of r²SCAN on nine mostly stiff crystals without moments, the gap's dE/d ln V was on average 1.0 eV from the measured one and its dE/dP 7 meV per GPa, though a soft crystal's error per GPa can be many times that."}, "notes": ["The remaining notes are on the crystal's structure and ground state.", "r²SCAN puts the magnetic metals Cr, Fe and Co too low in energy beside many of their compounds, so one that has been made can seem unstable, most of all where that element is among its competing phases."], "caution": "Some of these results are doubtful; see the notes after them.", "structure": {"cell": {"a": 2.797, "b": 5.095, "c": 5.797}, "sites": [["Fe", "2a", 0, 0.2327, 0], ["As", "2a", 0, 0.4207, 0.3725], ["P", "2a", 0, 0.0697, 0.6404]], "relaxed_in": "r²SCAN", "starting_structure": "a calculated one from the Alexandria database"}, "values": {"gap_slope_with_pressure_meV_per_GPa": 5.2, "gap_slope_with_log_volume_eV": -0.86, "least_direct_gap_slope_with_log_volume_eV": -1.38, "hydrostatic_bulk_modulus_GPa": 165}, "ground_state": {"method": "r²SCAN", "program": "dft", "energy_above_hull_meV_per_atom": 31, "band_gap_eV": 0.58, "magnetic_order": "none"}, "notes_on_the_results": {"notes": ["With 2% less and more volume (steps of 0.02 in ln V), and the shape and atoms relaxed, the pressure changes by +3.45 and −3.15 GPa, which is a bulk modulus of 165 GPa. Each 1% of volume changes a by 0.44%, b by 0.24% and c by 0.32%.", "The r²SCAN gap changes by +17 meV when squeezed and by −17 meV when stretched, so dE/d ln V is −0.86 eV and dE/dP is 5.2 meV per GPa.", "The least direct gap changes by +28 meV when squeezed and by −27 meV when stretched, so its dE/d ln V is −1.38 eV and its dE/dP is 8.4 meV per GPa.", "A slope of under 1 eV in the volume is within the method's error, so even its sign is unsure.", "The remaining notes are on the crystal's structure and ground state.", "At its size, the gap in r²SCAN is typically 20 to 40% too narrow, by our tests, and can be under half the real one."]}, "run_times": {"this_property": ["r²SCAN relaxation in a fixed cell, 6 runs (6 atoms, 480 k-points): from 14 s (1 step) to 30 s (5 steps) on 4 vCPUs (AMD EPYC), summing to 2.3 min.", "r²SCAN single point with band energies, 3 runs (6 atoms, 270 k-points, bands at 73 k-points): 10 to 11 s each on 4 vCPUs (AMD EPYC), summing to 32 s.", "Together these used 11 vCPU-minutes."]}}